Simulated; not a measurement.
{"fragment": "TaH2(NH2)Cp2", "formula": "TaC10H14N", "abbreviations": {"Cp": "cyclopentadienyl, C5H5"}, "face": "ε-TaN(10-11)", "about": "Part of a network of reactions for the thermal atomic layer deposition of TaN on itself. The slab was cut from the crystal at rev-vdW-DF2's lattice (a = 5.210, c = 2.913 Å), and is 9.2 Å thick, with its lowest 58% of atoms held and N outermost. In rev-vdW-DF2 it had the lowest surface energy of 12 endings with the film's own formula, of 4 low-index faces that aren't polar, each in its smallest cell. In rev-vdW-DF2's tests of this slab with Cl, CO and an adatom, a finer k-mesh than the energies' moved an energy of adsorption by up to 0.02 eV (0.7%), a wider cell (where the site was the same) by 0.006 eV (0.3%), and more held layers by 0.03 eV (1.1%), where the percentages are of those energies' mean size. Vibrations are taken on a rigid slab, so by the reduced mass the stretch of a bond to one of its N, other than H's, can be a quarter or more too low. The film is taken to be this form of the crystal, though it may grow in another, or be amorphous.", "method": "Plane-wave PAW DFT. rev-vdW-DF2 made the structures and vibrations, from starts that learned potentials proposed, and r²SCAN+rVV10, optB88-vdW and RPBE are single points on those structures. optB88-vdW is close kin to rev-vdW-DF2, so their agreement shows little, and RPBE has no dispersion, so it binds large fragments too weakly. A star marks what is adsorbed. Each fragment is alone in its cell on a clean face, where a film that grows is crowded and rough. Energies are electronic, with no zero-point energy unless they say so. The slab is Ta84N84, with its lowest 98 atoms held, in a cell of 1.96 nm² by 27.5 Å, with a dipole correction. Its k-mesh is 2×2 shifted for structures and 2×2 shifted for energies, which are extrapolated from a Gaussian smearing of 0.2 eV. Each energy had a search for lower electronic states. rev-vdW-DF2's also tested for a magnet, and the other methods have spin only where it found one. Free molecules and solids were relaxed in rev-vdW-DF2 too, in cells and meshes of their own, and each method has one cutoff for them and the slab. Atoms count as bonded within 1.22 times the sum of their covalent radii plus 0.1 Å, and hollows of different stacking aren't told apart. Wavenumbers are with the slab held still, so by the reduced mass the stretch of a bond to one of its atoms is too low, by up to about half where that atom is much the lighter.", "search": "The learned potential PET-MAD relaxed 112 starts, which were made by docking it at random sites. It then tried 96 changes to the lowest. Another learned potential relaxed 144 more starts. DFT relaxed 2 of the proposed structures.", "known_errors": ["Against 9 binding energies of H, O and small molecules on Ru, Rh and Ir, derived from measurements, the mean absolute error was 0.33 eV (29% of the mean size) in rev-vdW-DF2, 0.49 (43%) in r²SCAN+rVV10, 0.33 (29%) in optB88-vdW and 0.29 (25%) in RPBE. In rev-vdW-DF2, all of them were too strong. RPBE's error is mostly that of NH₃ and two alkanes, which it binds too weakly or not at all. In rev-vdW-DF2, 7 differences between them of over 0.2 eV (0.61 on average) were 25% off, and 100% had the right sign. So rev-vdW-DF2 missed our pass mark (0.2 eV and 25%, with differences under 50% off and 85% right in sign). Trends between faces are barely tested. No measured case had a halogen, a precursor or a large ligand, or was on Mo or a compound.", "In all 26 whole reactions that were checked against tabulated enthalpies (of metal halides, carbonyls and RuO₄), all four methods put the way from the gaseous precursor to the film too far uphill, by a mean 1.6 to 1.9 eV a molecule (47% to 57% of the mean size). Their spread doesn't show this error, and how it's shared among the steps is unknown.", "A random 75 early fragments were searched again, about three times as hard and from another seed. In rev-vdW-DF2 that found a state over 0.1 eV lower (3% of a mean formation energy) in 6 of them, by at most 0.8 eV. The larger ones among them had had about 50 to 65 starts on PET-MAD, where later ones have 112."], "first_starts_that_became_something_else_on_PET-MAD": {"TaH(NH2)Cp2* + H*": 29, "TaH2Cp2* + NH2*": 8, "Ta(NH2)Cp2(H2)*": 7, "TaHCp2* + NH2* + H*": 4, "others": 19}, "formation_energy_eV": {"reaction": "Ta(solid) + 10 CH4(g) + NH3(g) → TaH2(NH2)Cp2* + 14.5 H2(g)", "rev-vdW-DF2": 6.35, "r²SCAN+rVV10": 7.22, "optB88-vdW": 6.13, "RPBE": 10.39, "range": "4.26 eV, 57% of their mean size (1.09 eV without RPBE)", "signs": "agree"}, "in_rev-vdW-DF2": {"bonded": "Ta to 1 N and 4 Ta; C to 1 Ta (×2); H to 1 Ta (×2); H to 2 Ta; N to 1 Ta", "bonds_to_the_slab_Å": {"Ta1–N(s)": [2.21], "Ta1–Ta(s)": [2.96, 3.0, 3.5, 3.55], "C4–Ta(s)": [2.38], "C14–Ta(s)": [2.45], "H15–Ta(s)": [2.17], "H22–Ta(s)": [1.94], "H23–Ta(s)": [1.84, 2.06], "N24–Ta(s)": [2.25]}, "own_bonds_Å": {"C2–C4": 1.45, "C4–C6": 1.42, "Ta1–C8": 2.62, "C6–C8": 1.41, "C2–C10": 1.4, "C8–C10": 1.44, "Ta1–C12": 2.32, "Ta1–C14": 2.24, "C12–C14": 1.46, "C14–H15": 1.15, "Ta1–C16": 2.37, "C14–C16": 1.46, "Ta1–C18": 2.48, "C16–C18": 1.42, "Ta1–C20": 2.45, "C12–C20": 1.42, "C18–C20": 1.42, "Ta1–H22": 1.8, "Ta1–H23": 2.0, "Ta1–N24": 2.35}, "bader_charge_e": -0.89, "bader_charges_e": {"Ta1": 1.77, "C2": -0.12, "C4": -0.28, "C6": -0.04, "C8": -0.2, "C10": -0.11, "C12": -0.17, "C14": -0.35, "C16": -0.12, "C18": -0.12, "C20": -0.13, "N24": -1.24}, "work_function_eV": {"clean": 4.27, "with_it": 3.51}, "d_band_centre_of_the_bonded_atoms_when_clean_eV": 0.88, "largest_move_of_a_slab_atom_Å": 0.16, "wavenumbers_cm-1": "74 77 81 94 115 130 135 144 155 162 197 208 257 285 307 348 366 410 566 571 585 593 606 625 691 724 766 774 791 794 799 804 812 822 827 842 849 870 873 884 914 940 965 973 997 1022 1031 1050 1053 1066 1085 1094 1101 1198 1222 1274 1328 1334 1362 1393 1398 1406 1419 1504 1716 1766 2403 2936 3033 3125 3126 3127 3132 3141 3143 3150 3341 3422", "poses_and_their_eV_above_it_on_the_structures_mesh": [["Ta to 1 N and 4 Ta; C to 1 Ta (×2); H to 1 Ta (×2); H to 2 Ta; N to 1 Ta", 0.0], ["Ta to 1 N and 4 Ta; C to 1 Ta (×2); H to 1 Ta (×2); H to 2 Ta; N to 1 Ta", 0.51]], "structure_Å": "Ta1 0.00 0.00 1.48; C2 1.62 4.42 1.81; H3 1.62 5.50 1.71; C4 2.81 3.59 1.85; H5 3.82 3.97 2.02; C6 2.39 2.29 2.22; H7 3.07 1.46 2.41; C8 0.99 2.27 2.33; H9 0.45 1.61 3.02; C10 0.51 3.61 2.07; H11 -0.51 3.96 2.20; C12 1.57 -1.17 2.72; H13 2.63 -0.97 2.58; C14 0.78 -2.06 1.88; H15 1.24 -2.96 1.33; C16 -0.55 -2.08 2.48; H17 -1.38 -2.69 2.13; C18 -0.56 -1.19 3.58; H19 -1.43 -0.96 4.20; C20 0.73 -0.64 3.73; H21 1.03 0.08 4.50; H22 -1.43 -0.88 0.82; H23 -0.40 1.50 0.21; N24 -2.05 1.14 1.67; H25 -2.78 0.49 1.97; H26 -2.05 1.92 2.32; Ta(s) 0.44 0.95 -1.33; Ta(s) -2.08 -1.53 -0.88; Ta(s) -2.32 1.89 -0.43; Ta(s) 1.24 -1.81 -0.51; N(s) 1.74 0.10 0.12; Ta(s) 3.32 3.80 -0.47"}, "run_times": ["a search for a fragment's poses with the learned potential PET-MAD (194 atoms): 2,933 s on 16 vCPUs (AMD EPYC).", "relaxations with a learned potential, and not DFT (194 atoms): 38 s on one shared H100.", "rev-vdW-DF2 relaxation of a slab, 3 runs (168 to 194 atoms): 202 to 3,033 s each on 16 vCPUs (Intel Xeon).", "a run of the DFT code that needed more memory, 2 runs (168 to 194 atoms): 312 to 414 s each on 16 vCPUs (AMD EPYC).", "rev-vdW-DF2 single point on a slab, with a search for lower electronic states, 2 runs (168 to 194 atoms): 890 to 1,917 s each on 32 vCPUs (AMD EPYC, Intel Xeon).", "r²SCAN+rVV10 single point on a slab, with a search for lower electronic states, 2 runs (168 to 194 atoms): 913 to 1,000 s each on 16 vCPUs (Intel Xeon).", "optB88-vdW single point on a slab, with a search for lower electronic states, 2 runs (168 to 194 atoms): 238 to 496 s each on 16 vCPUs (AMD EPYC, Intel Xeon).", "RPBE single point on a slab, with a search for lower electronic states, 2 runs (168 to 194 atoms): 366 to 431 s each on 16 vCPUs (Intel Xeon).", "rev-vdW-DF2 single point on a slab, with a search for lower electronic states (168 atoms): 192 s on 16 vCPUs (AMD EPYC).", "rev-vdW-DF2 force constants of an adsorbate by finite differences in the DFT code, 5 runs (194 atoms): 4,070 to 6,334 s each on 16 vCPUs (AMD EPYC, Intel Xeon)."]}